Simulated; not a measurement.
{"formula": "PtSi3As2", "space_group": "P1", "property": "point defect", "of": {"defect": "Pt vacancy", "site": ["Pt", "1a", 0, 0, 0]}, "method": {"name": "r²SCAN supercell at one k-point, searched from several starting structures in PBEsol, corrected for its size, and set against HSE06's band edges", "program": "VASP 6.6.1, with our DFT code for the band edges and the permittivity, and pydefect 0.10.1 for the correction"}, "caution": "Some of these results are doubtful; see the notes after them.", "structure": {"cell": {"a": 4.981, "b": 5.672, "c": 8.334, "alpha": 91.86, "beta": 93.25, "gamma": 108.06}, "sites": [["Pt", "1a", 0, 0, 0], ["Pt", "1a", 0.1417, 0.277, 0.428], ["Si", "1a", 0.1945, 0.7468, 0.8361], ["Si", "1a", 0.3239, 0.0518, 0.2341], ["Si", "1a", 0.4845, 0.312, 0.6563], ["Si", "1a", 0.7251, 0.6182, 0.102], ["Si", "1a", 0.8125, 0.2491, 0.1872], ["Si", "1a", 0.8188, 0.9044, 0.5021], ["As", "1a", 0.3373, 0.4081, 0.9124], ["As", "1a", 0.4394, 0.6853, 0.3144], ["As", "1a", 0.6402, 0.9866, 0.7515], ["As", "1a", 0.9402, 0.5613, 0.5942]], "relaxed_in": "r²SCAN", "starting_structure": "a calculated one from the Alexandria database"}, "values": {"host_band_gap_eV": 0.76, "stable_charges": [0, -1], "transition_levels": [{"charges": "0/-1", "above_valence_band_eV": 0.51, "below_conduction_band_eV": 0.26}], "formation_energy_with_fermi_level_at_valence_band_top_eV": {"+2": 3.27, "+1": 3.42, "0": 3.08, "-1": 3.59, "-2": 4.49}, "formation_energy_with_fermi_level_in_mid_gap_eV": 3.08, "growth_for_these_energies": {"favours_the_defect": "most", "chemical_potentials_from_elements_at_0_K_eV": {"Pt": -1.48}, "in_equilibrium_with": ["elemental Si", "solid SiAs (structure by analogy)"]}, "opposite_growth": {"chemical_potentials_from_elements_at_0_K_eV": {"Pt": -1.36}, "in_equilibrium_with": ["elemental Si", "solid PtSiAs (structure by analogy)"], "adds_to_formation_energy_eV": 0.12}, "unpaired_electrons": {"0": 0, "-1": 1}, "capture_of_a_carrier": {"charge_before": -1, "captures": "hole", "zero_phonon_line_eV": 0.51, "relaxation_energy_eV": 0.21, "mean_phonon_energy_meV": 26, "huang_rhys_factor": 8.2, "classical_barrier_to_nonradiative_capture_eV": 0.1, "emission_peak_if_radiative_eV": 0.29, "emission_width_at_300_K_eV": 0.26}}, "ground_state": {"method": "r²SCAN", "program": "our DFT code", "energy_above_hull_meV_per_atom": 0, "magnetic_order": "none"}, "notes_on_the_results": {"notes": ["Charges from +2 to −2 were calculated, in a supercell of 48 atoms whose images lie 10.0 Å apart. There, at one mean-value k-point, away from Γ, VASP relaxed 16 defect structures with PBEsol, and then, with r²SCAN, the best at each charge that the defect held. A relaxation stops, often at its first step in the second functional, once it is predicted to gain under 4 meV more in the first or 8 meV in the second, and that gain is counted. One that runs out of steps may have up to 50 meV left. The size correction (after Kumagai and Oba) uses a static permittivity of 19 to 22 by axis. Of two sites it is on the one that is lowest at a charge of 0, by 0.34 eV in PBEsol. Its other charges were started only there, and on another site its levels may differ.", "Aligned by the mean electrostatic potential, HSE06's valence-band top lies 0.18 eV below r²SCAN's, and its conduction-band bottom 0.07 eV above r²SCAN's, whose gap is 0.51 eV with the supercell's settings. These values leave out spin–orbit coupling, which hardly changes the ground state's gap. Unless it is said below, a deep level stays put while those edges move, so its depth changes by that edge's shift.", "No positive state was found to be stable in the gap (though the crossing (+2/0) lies only 0.09 eV inside the valence band).", "At a charge of 0, its 4 nearest Si (at first 2.39 to 2.48 Å away) move by up to 0.5 Å outwards and 0.3 Å inwards, and its 2 nearest As (at first 2.56 to 2.64 Å away) move about 0.1 Å inwards, and 3 atoms have between them formed 2 Si–Si bonds of 2.57 Å. At a charge of −1, with one unpaired electron and 44% of the atoms' spin on one Si, its 4 nearest Si (at first 2.39 to 2.48 Å away) move by up to 0.2 Å outwards and 0.3 Å inwards, and its 2 nearest As (at first 2.56 to 2.64 Å away) move about 0.1 Å inwards, and 3 atoms have between them formed 2 Si–Si bonds of 2.58 Å.", "At a charge of +2 it or the atoms near it can rearrange, but the best such structure that was found misses being stable by 0.19 eV where it comes nearest: its 4 nearest Si (at first 2.39 to 2.48 Å away) move by up to 0.5 Å outwards and 0.1 Å inwards, and its 2 nearest As (at first 2.56 to 2.64 Å away) move about 0.15 Å inwards, and two Si have formed a bond of 2.65 Å.", "At a charge of −1 the defect can capture a hole from the valence-band top, which frees 0.51 eV. The atoms then move, by 2.0 amu^½ Å in mass-weighted distance, and give 0.21 eV to phonons, so the emission peaks at 0.29 eV. By the forces that set off that motion, the phonons' mean energy is 26 meV, and so the Huang–Rhys factor is 8.2. That makes the band 0.17 eV wide at half its height in the cold, and 0.26 eV at 300 K. The two states' parabolas cross 0.10 eV up, which is the classical barrier to capture without light. Any error in HSE06's gap passes into these energies. Stiff modes rule the phonons' mean energy, so the Huang–Rhys factor is a lower bound. In our tests in GaN, this method's emission peaks were 0.15 to 0.9 eV too low.", "At a charge of +1, where it isn't stable, the last carriers may be the band's own, which only so small a cell holds near the defect.", "The remaining notes are on the crystal's structure and ground state.", "At its size, the gap in r²SCAN is typically 20 to 40% too narrow, by our tests, and can be under half the real one."], "on_the_method": {"known_error": "This sort of defect wasn't checked systematically, but donors' levels deeper than 0.1 eV were 0.4 eV from measured ones on average, and anion vacancies' 0.6 eV; formation energies were 0.5 eV off for Schottky and Frenkel pairs, nearly all in halides, and a like calculation of neutral oxygen vacancies was 0.8 eV off."}}, "run_times": {"this_property": ["Our DFT code, r²SCAN single point (12 atoms, 48 k-points): 9 s on 4 vCPUs (AMD EPYC).", "Our DFT code, HSE06 single point with band energies (12 atoms, 80 k-points, bands at 9 k-points): 7.0 min on 16 vCPUs (Intel Xeon).", "Our DFT code, r²SCAN single point with band energies (12 atoms, 90 k-points, bands at 4 k-points): 41 s on 4 vCPUs (Intel Xeon).", "Our DFT code, r²SCAN DFPT Γ-point phonons, permittivity and Born charges with their ground state (12 atoms, 120 k-points, further k-points of its own for the field's response): 4.0 min on 16 vCPUs (AMD EPYC).", "pydefect, finite-size charge corrections, 17 runs: 2 to 3 s each on 4 vCPUs (AMD EPYC), summing to 37 s.", "Its runs, timed or not, include those on the perfect crystal, and any on an element, but not those behind its hull of competing phases."]}}